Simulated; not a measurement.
{"formula": "Y2Fe17", "space_group": "P6_3/mmc", "property": "magnetic ground state among collinear orders", "method": {"name": "r²SCAN", "program": "dft", "known_error": "On metals of V to Ni other than oxides and halides in our tests, it told rightly whether a magnet has a net moment or is an antiferromagnet in 82 of 96, made strong magnets' net moments 14% too large on average, and gave moments to 13 of 22 that have no magnetic order. Its competing phases and elements may have used any of our builds. Put on one zero, their energies agreed within 0.13 meV per atom in nine of ten, but about one magnetic run in fifty ended in another state."}, "notes": ["The moments are spins alone, and a site's is that within a sphere whose radius is about 0.4 of its atom's shortest bond.", "A label such as Y1 counts that element's sites, in the structure's order.", "Moments that are too large can reverse the polarisation's sign, as they do in iron.", "r²SCAN puts the magnetic metals Cr, Fe and Co too low in energy beside many of their compounds, so one that has been made can seem unstable, most of all where that element is among its competing phases.", "In our tests r²SCAN made most magnetic metals' net moments too large, a few by over half. A weak moment can be several times too large, and even a large one may not be real."], "caution": "Some of these results are doubtful; see the notes after them.", "values": {"magnetic_order": "ferromagnetic", "kind_of_order_is_decided_in_this_method": true, "net_moment_μB_per_formula_unit": 42.92, "magnetisation_T": 1.91, "site_moments_μB": {"Y1": -0.39, "Y2": -0.37, "Fe1": 2.89, "Fe2": 2.59, "Fe3": 2.79, "Fe4": 2.8}, "spin_polarisation_at_fermi_level_percent": -50, "list_of_orders": [{"order": "parallel spins", "energy_meV_per_magnetic_atom": 0}, {"order": "spins opposed in none of the Fe1–Fe1 pairs at 2.37 Å, none of the Fe2–Fe3 pairs at 2.45 Å, none of the Fe2–Fe4 pairs at 2.48 Å, none of the Fe3–Fe4 pairs at 2.55 Å and all of the Fe1–Fe2 pairs at 2.62 Å", "energy_meV_per_magnetic_atom": 163}, {"order": "spins opposed in none of the Fe1–Fe1 pairs at 2.37 Å, half of the Fe2–Fe3 pairs at 2.45 Å, half of the Fe2–Fe4 pairs at 2.48 Å, none of the Fe3–Fe4 pairs at 2.55 Å and half of the Fe1–Fe2 pairs at 2.62 Å", "energy_meV_per_magnetic_atom": 222}, {"order": "spins opposed in all of the Fe1–Fe1 pairs at 2.37 Å, half of the Fe2–Fe3 pairs at 2.45 Å, all of the Fe2–Fe4 pairs at 2.48 Å, half of the Fe3–Fe4 pairs at 2.55 Å and all of the Fe1–Fe2 pairs at 2.62 Å", "energy_meV_per_magnetic_atom": 335}]}, "measured": ["Measured: saturation magnetisation 0.6 T (298 K, spontaneous magnetic polarisation Js).", "Measured: saturation magnetisation 0.84 T (Th2Ni17 type, 298 K).", "Measured: saturation magnetisation 0.6 T (Th2Ni17 type, 298 K, spontaneous polarisation Js).", "Measured: saturation moment per atom 1.85 μB (Th2Ni17 type, 4.2 K)."], "structure": {"cell": {"a": 8.553, "c": 8.255}, "sites": [["Y", "2b", 0, 0, 0.25], ["Y", "2c", "1/3", "2/3", 0.25], ["Fe", "4f", "1/3", "2/3", 0.6063], ["Fe", "6g", 0.5, 0, 0], ["Fe", "12j", 0.3736, 0.0445, 0.25], ["Fe", "12k", 0.1662, 0.3324, 0.0189]], "relaxed_in": "r²SCAN", "starting_structure": "a calculated one from the Materials Project"}, "ground_state": {"method": "r²SCAN", "program": "dft", "energy_above_hull_meV_per_atom": 12}, "notes_on_the_results": {"notes": ["By their coarse meshes of k-points, the list's energies can be several meV off.", "The polarisation is averaged over about 0.1 eV, and is negative since it favours the minority spin.", "The opposed moments on Y are too small to count in the order's name, and over 0.5 μB they would make it ferrimagnetic.", "This is the lowest state found from 17 collinear starts. The list's distances and energies, per Fe, are from rougher runs with fewer k-points, on the structure relaxed from parallel spins. With the two compared states relaxed and with the full k-points, the best other state lies 152 meV per Fe higher. The list leaves out further states, from +254 up."]}}